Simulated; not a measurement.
{"formula": "Li2YSbS4", "space_group": "Imma", "property": "relaxed structure and formation energy", "method": {"name": "r²SCAN", "program": "dft", "known_error": "On compounds other than oxides and halides in our tests, it missed measured formation enthalpies by 0.06 eV per atom and volumes by 1.6% on average. Its competing phases and elements may have used any of our builds. Put on one zero, their energies agreed within 0.13 meV per atom in nine of ten, but about one magnetic run in fifty ended in another state."}, "notes": ["A learned potential took the relaxation's first steps, and DFT finished it. No distortion of lower symmetry was looked for, except any that an order of spins or orbitals brings, so the crystal may be unstable against one.", "The values with spin–orbit coupling rest on a further run, with no atom moved. All the others leave it out.", "The hull is built from a list of measured and predicted phases of these elements, in the same method. Most of those were relaxed by a learned potential and then loosely by DFT, which in a few left the potential's cell as it was.", "In our tests the cohesive energies of 22 transition metals missed by 0.4 eV per atom on average, and a compound carries its elements' errors in proportion.", "A label such as Li1 counts that element's sites, in the structure's order.", "Our list of phases has no other structure of this formula, so none was compared.", "The gap in r²SCAN is typically 20 to 30% too narrow, by our tests."], "structure": {"cell": {"a": 7.7, "b": 7.77, "c": 11.02}, "sites": [["Li", "4a", 0, 0, 0], ["Li", "4c", 0.25, 0.25, 0.25], ["Y", "4b", 0, 0, 0.5], ["Sb", "4d", 0.25, 0.25, 0.75], ["S", "8h", 0, 0.0027, 0.2513], ["S", "8i", 0.2502, 0.25, 0.9985]], "relaxed_in": "r²SCAN", "before_relaxation": {"source": "a calculated one from the Alexandria database", "space_group": "Imma", "cell": {"a": 7.731, "b": 7.787, "c": 11.03}, "sites": [["Li", "4a", 0, 0, 0], ["Li", "4c", 0.25, 0.25, 0.25], ["Y", "4b", 0, 0, 0.5], ["Sb", "4d", 0.25, 0.25, 0.75], ["S", "8h", 0, 0.0032, 0.2505], ["S", "8i", 0.2499, 0.25, 0.9992]]}}, "values": {"formation_energy_eV_per_atom": -1.423, "energy_above_hull_meV_per_atom": 32, "cohesive_energy_eV_per_atom": 4.13, "band_gap_eV": 1.85, "gap_is_direct": false, "least_direct_gap_eV": 2.11, "density_g_per_cm3": 3.55, "volume_Å3_per_atom": 20.6, "magnetic_order": "none", "formation_energy_with_spin_orbit_eV_per_atom": -1.419, "band_gap_with_spin_orbit_eV": 1.8, "least_direct_gap_with_spin_orbit_eV": 2.11, "dimensions_of_bonding": 3, "is_polar": false, "nearest_neighbours_Å": {"Li–S": 2.72, "Y–S": 2.73, "Sb–S": 2.74}, "neighbours": {"Li1": "6 S (4 at 2.74 and 2 at 2.77 Å) [LiS₆ octahedron]", "Li2": "6 S (4 at 2.72 and 2 at 2.77 Å) [LiS₆ octahedron]", "Y": "6 S (4 at 2.73 and 2 at 2.74 Å) [YS₆ octahedron]", "Sb": "6 S (2 at 2.74 and 4 at 2.75 Å) [SbS₆ octahedron]", "S1": "3 Li (2 at 2.72 and 1 at 2.77 Å), 1 Y at 2.74 Å and 2 Sb at 2.75 Å", "S2": "2 Y at 2.73 Å, 3 Li (2 at 2.74 and 1 at 2.77 Å) and 1 Sb at 2.74 Å"}, "shortest_distances_of_other_pairs_Å": {"Li–Li": 3.85, "Li–Y": 3.85, "Sb–Sb": 3.85, "Li–Sb": 3.88, "Y–Sb": 3.88, "Y–Y": 3.88}, "lowest_mixture_of_other_formulas": [{"formula": "LiSbS2", "space_group": "Pnma", "share_of_atoms": 0.5, "formation_energy_eV_per_atom": -0.787, "structure_is_from": "our own calculations"}, {"formula": "LiYS2", "space_group": "R-3m", "share_of_atoms": 0.5, "formation_energy_eV_per_atom": -2.123, "structure_is_from": "the Materials Project"}], "energy_above_that_mixture_meV_per_atom": 32}, "notes_on_the_results": {"notes": ["Through its 6 S, Li1 shares edges with 6 Li, 2 Y and 4 Sb, and corners with 6 Y. Through its 6 S, Li2 shares edges with 6 Li, 4 Y and 2 Sb, and corners with 6 Sb. Through its 6 S, Y shares edges with 6 Li, 2 Y and 4 Sb, and corners with 6 Li. Through its 6 S, Sb shares edges with 6 Li, 4 Y and 2 Sb, and corners with 6 Li.", "The formation energy is relative to bcc Li, hcp Y (ferromagnetic in r²SCAN, unlike the real metal; the moments lower that metal by about 40 meV per Y atom), rhombohedral Sb and orthorhombic S₈.", "No moments survive from a start with parallel spins.", "The band gap is indirect, from the zone-boundary point k = (0, 0, 1) to the zone-boundary point k = (0, 0.5, 0.5). The least direct gap lies at the zone-boundary point k = (0, 0, 1). Here k is in the reciprocal axes of the conventional cell."]}, "run_times": {"relaxation_and_ground_state": ["The learned potential PET-MAD, first guess at the structure, which DFT may not use (16 atoms): 13 s on 4 vCPUs (Intel Xeon).", "r²SCAN single point, 3 runs (16 atoms): from 7 s (5×5×5 k-mesh) to 13 s (3×3×3 k-mesh) on 4 vCPUs, summing to 33 s.", "r²SCAN relaxation (16 atoms, 3×3×3 k-mesh, 5 steps): 9 s on 4 vCPUs (AMD EPYC).", "r²SCAN single point with band energies (16 atoms, 3×3×3 k-mesh, bands at 56 k-points): 5 s on 16 vCPUs (AMD EPYC).", "r²SCAN single point with band energies, 4 runs (16 atoms, 3×3×3 k-mesh): from 5 s (bands at 10 k-points) to 17 s (bands at 23 k-points) on 4 vCPUs, summing to 38 s.", "r²SCAN+SOC single point with band energies (16 atoms, 3×3×3 k-mesh, bands at 10 k-points): 8 s on 16 vCPUs (AMD EPYC).", "Together these used 9.7 vCPU-minutes."]}}